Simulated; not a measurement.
{"formula": "Sc3Ni8Zn", "space_group": "R3m", "property": "orbital make-up of the electronic states", "method": {"name": "r²SCAN, with Löwdin's projections of the states", "program": "our DFT code", "known_error": "In our tests on 61 crystals, our DFT code and VASP agreed within 0.05 eV on a centre and 1 point on a share nine times in ten, but another choice of orbitals often changes a share by 10 to 60% of itself, and typically moves a centre by 0.1 eV, or by 0.3 for an early metal's d and 0.7 for a metal's p."}, "notes": ["Our DFT code projects the states on free atoms' orbitals, made orthogonal by Löwdin's method, and our own script averages over energy, so counts and shares are approximate.", "A shell's centre is the mean energy of the middle 80% of its filled states, over all its element's atoms, and its marks are the means around their 10% and 90% points. Its count includes its share of the bonds, so a formally empty shell has one too.", "In our tests against measurement (in arXiv:1505.05245 and arXiv:2007.11150), r²SCAN put the d states of Zn and Cd 1.6 to 3.2 eV too high.", "Energies are from the Fermi level, and states are counted down to −12 eV, or −17 for Sc 3d and Zn 3d. A shell may have gaps between its marks, so its centre is a mean and needn't be a level. Weight in a distant band can pull a mark far out, and the centre too.", "Densities of states are of both spins, and are converged to about 5%, except beside narrow peaks and in dips. Those at the Fermi level are averaged over about 0.1 eV, so beside a steep edge they take in its tail.", "The rest of the states lies in shells that aren't named, such as most elements' outer s, or in no orbital, as between the atoms. Most metals' empty p shells aren't projected on, so their neighbours' counts and shares take in part of that weight.", "The d shell of Sc is wide enough to take in part of the neighbours' states, so its weight in the filled states and at the Fermi level can be too high."], "values": {"filled_shells": {"Sc 3d": {"electrons_per_atom": 2.0, "centre_eV": -2.44, "lower_mark_eV": -4.6, "upper_mark_eV": -0.6}, "Ni 3d": {"electrons_per_atom": 8.9, "centre_eV": -2.07, "lower_mark_eV": -3.6, "upper_mark_eV": -0.7}, "Zn 3d": {"electrons_per_atom": 10.0, "centre_eV": -7.4, "lower_mark_eV": -7.5, "upper_mark_eV": -7.3}}, "states_at_the_fermi_level_per_eV_per_atom": 0.64, "mean_states_per_eV_per_atom_in_ranges_from_the_fermi_level": {"−1.5 to 0 eV": 1.55, "−0.3 to 0 eV": 0.79, "0 to 0.3 eV": 0.7, "0 to 1.5 eV": 0.74}, "shares_at_the_fermi_level_percent": {"Ni 3d": 68, "Sc 3d": 14, "the rest": 18}, "states_at_the_fermi_level_per_eV_per_atom_of_its_element": {"Sc 3d": 0.37, "Ni 3d": 0.65, "Zn 3d": 0.006}}, "structure": {"cell": {"a": 4.784, "c": 23.52}, "sites": [["Sc", "3a", 0, 0, 0], ["Sc", "3a", 0, 0, 0.1286], ["Sc", "3a", 0, 0, 0.5124], ["Ni", "3a", 0, 0, 0.3174], ["Ni", "3a", 0, 0, 0.8175], ["Ni", "9b", 0.1673, 0.8327, 0.4007], ["Ni", "9b", 0.1679, 0.8321, 0.9012], ["Zn", "3a", 0, 0, 0.6333]], "relaxed_in": "r²SCAN", "starting_structure": "a calculated one from the Alexandria database"}, "ground_state": {"method": "r²SCAN", "program": "our DFT code", "energy_above_hull_meV_per_atom": 0, "magnetic_order": "none"}, "notes_on_the_results": {"notes": ["Within 1.5 eV of the Fermi level the density of states, per eV and atom and averaged over about 0.1 eV, is highest (3.03) at −1.10 eV. It stays above half of that from −1.43 to −0.73 eV. Within 1.5 eV of the Fermi level it is lowest (0.38) at +0.80 eV."]}, "run_times": {"this_property": ["Our DFT code, r²SCAN single point with density of states (12 atoms, 9×9×9 k-mesh, 16×16×16 k-mesh for the density of states): 95 s on 16 vCPUs (AMD EPYC)."]}}